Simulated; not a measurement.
{"formula": "SrSn2Se3", "space_group": "Immm", "property": "surface energy and band edges", "of": {"face": "(1 0 1)", "termination": "SnSe, with SrSe at 1.36 Å beneath it as cut"}, "method": {"name": "r²SCAN+rVV10 on a slab, with HSE06 for the band edges that are marked so", "program": "dft", "known_error": "In our tests on ten faces, ionisation energies were on average 0.4 eV off in HSE06 and 0.8 in r²SCAN, and up to 1.1 and 1.7 too low (MgO), and seven faces' affinities 0.3 and 0.4 eV off on average, and up to 0.9 and 1.2; the surface energy is untested."}, "notes": ["The cut breaks 9.6 Sn–Se (3.02 to 3.04 Å) and 4.8 Sr–Se (3.09 Å) bonds per nm², for the two new faces together.", "The slab is bare and stoichiometric. A learned potential (PET-OMat) chose its cut and starting positions, from which r²SCAN+rVV10 relaxed it, with its middle held. A reconstruction may have been missed.", "The values leave out spin–orbit coupling."], "caution": "Some of these results are doubtful; see the notes after them.", "structure": {"cell": {"a": 4.309, "b": 6.078, "c": 12.957}, "sites": [["Sr", "2a", 0, 0, 0], ["Sn", "4i", 0, 0, 0.3343], ["Se", "2d", 0.5, 0, 0.5], ["Se", "4j", 0.5, 0, 0.1714]], "relaxed_in": "r²SCAN+rVV10", "starting_structure": "a calculated one from the Alexandria database", "slab": {"atoms": 36, "thickness_A": 24.5, "surface_cell": {"a": 6.08, "b": 7.47, "gamma": 114.0}}}, "values": {"surface_energy_J_per_m2": 0.42, "ionisation_energy_eV": 4.12, "electron_affinity_eV": 3.42, "ionisation_energy_hse06_eV": 4.21, "electron_affinity_hse06_eV": 3.3, "gap_at_face_eV": 0.7, "tensile_surface_stress_averaged_over_directions_N_per_m": 0.0, "outer_atoms_move_out_from_slab_middle_A": {"Se": -0.13, "Sn": -0.26}}, "ground_state": {"method": "r²SCAN+rVV10", "program": "dft", "energy_above_hull_meV_per_atom": 56, "magnetic_order": "none"}, "notes_on_the_results": {"notes": ["The final run, on a finer mesh than the relaxation's, leaves forces of up to 0.11 eV/Å, so the moves are rough.", "Another cut of this face gives 0.48 J/m².", "The remaining notes are on the crystal's structure and ground state.", "At its size, the gap in r²SCAN+rVV10 is typically 20 to 40% too narrow, by our tests, and can be under half the real one."]}, "run_times": {"this_property": ["The learned potential PET-OMat, first guess at the structure, which DFT may not use (6 atoms): 9 s on 4 vCPUs (AMD EPYC).", "The learned potential PET-OMat, screening and relaxations of candidate slabs, 3 runs (at most 128 atoms): from 36 s (1 face) to 3.0 min (14 faces) on 16 vCPUs (AMD EPYC), summing to 4.3 min.", "r²SCAN+rVV10 relaxation in a fixed cell, 10 runs (cell with vacuum): from 13 s (12 atoms, 24 k-points, 8 steps) to 2.3 min (72 atoms, 8 k-points, 7 steps) on 16 vCPUs, summing to 8.9 min.", "r²SCAN+rVV10 single point, 12 runs: from 14 s (12 atoms, 120 k-points) to 99 s (72 atoms, 15 k-points, cell with vacuum) on 16 vCPUs (Intel Xeon), summing to 8.3 min.", "r²SCAN+rVV10 single point, 8 runs: from 17 s (6 atoms, 225 k-points) to 40 s (24 atoms, 9 k-points, cell with vacuum) on 4 vCPUs (Intel Xeon), summing to 3.6 min.", "r²SCAN+rVV10 single point with band energies, 5 runs (cell with vacuum): from 48 s (18 atoms, 35 k-points, bands at 26 k-points) to 2.8 min (72 atoms, 15 k-points, bands at 14 k-points) on 16 vCPUs (Intel Xeon), summing to 6.9 min.", "r²SCAN+rVV10 single point with band energies (6 atoms, 135 k-points, bands at 1 k-point): 10 s on 4 vCPUs (Intel Xeon).", "HSE06 single point with band energies (6 atoms, 135 k-points, bands at 8 k-points): 14 s on 16 vCPUs (AMD EPYC).", "HSE06 single point, 5 runs (cell with vacuum): from 34 s (12 atoms, 12 k-points) to 9.3 min (48 atoms, 6 k-points) on 16 vCPUs (Intel Xeon), summing to 17 min.", "Together these used 12 vCPU-hours.", "These runs were for 5 cuts of its faces together."]}}